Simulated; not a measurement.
{"formula": "Cs2HgSe2", "space_group": "Pbam", "property": "point defect", "of": {"defect": "Se vacancy"}, "method": {"name": "r²SCAN+rVV10 supercell at one k-point, searched from several starting structures in PBEsol, corrected for its size, and set against HSE06's band edges", "program": "VASP 6.6.1, with our DFT code for the band edges and the permittivity, and pydefect 0.10.1 for the correction", "known_error": "Seven anion vacancies' levels were 0.6 eV from measured ones on average; formation energies were 0.5 eV off for Schottky and Frenkel pairs, nearly all in halides, and a like calculation of neutral oxygen vacancies was 0.8 eV off."}, "notes": ["Charges from +2 to 0 were calculated, in a supercell of 50 atoms whose images lie 12.5 Å apart. There, at one mean-value k-point, away from Γ, VASP relaxed six defect structures with PBEsol, and then, with r²SCAN+rVV10, the best at each charge that the defect held. A relaxation stops, often at its first step in the second functional, once it is predicted to gain under 4 meV more in the first or 8 meV in the second, and that gain is counted. One that runs out of steps may have up to 50 meV left. The size correction (after Kumagai and Oba) uses a static permittivity of 5.7 to 7.9 by axis.", "The remaining notes are on the crystal's structure and ground state.", "The gap in r²SCAN+rVV10 is typically 20 to 30% too narrow, by our tests."], "caution": "Some of these results are doubtful; see the notes after them.", "values": {"stable_charges": null, "transition_levels": null, "formation_energy_with_fermi_level_at_valence_band_top_eV": null, "formation_energy_with_fermi_level_in_mid_gap_eV": null}, "structure": {"cell": {"a": 8.221, "b": 10.265, "c": 4.734}, "sites": [["Cs", "4g", 0.1057, 0.3314, 0], ["Hg", "2b", 0, 0, 0.5], ["Se", "4h", 0.2282, 0.5933, 0.5]], "relaxed_in": "r²SCAN+rVV10", "starting_structure": "a measured one from the Crystallography Open Database"}, "ground_state": {"method": "r²SCAN+rVV10", "program": "our DFT code", "energy_above_hull_meV_per_atom": 0, "magnetic_order": "none"}, "notes_on_the_results": {"notes": ["The band edges are HSE06's, by our DFT code, 2.9 eV apart. Aligned by the mean electrostatic potential, HSE06's valence-band top lies 0.34 eV below r²SCAN+rVV10's, and its conduction-band bottom 0.26 eV above r²SCAN+rVV10's, whose gap is 2.25 eV with the supercell's settings. These values leave out spin–orbit coupling, which narrows the ground state's gap by 0.08 eV. Unless it is said below, a deep level stays put while those edges move, so its depth changes by that edge's shift.", "The defect's levels aren't settled, since at a charge of +2 the whole cell rearranged. Started from the same rearrangement, the perfect supercell gains nothing that matters in PBEsol, so the rearrangement is the defect's own, and reaches too far for this cell.", "The study goes on without counting those runs of the defect, so none of the numbers below is settled. That leaves no calculated state at a charge of +2, though one there may be stable. It may lie far lower, so any formation energy below may be far too high, and any charge beyond those that were calculated is a guess. As the Fermi level rises through the gap, the defect's charge goes from +1 to 0. (+1/0) lies 0.74 eV above the valence-band top and 2.11 eV below the conduction-band bottom.", "At a charge of +1, with one unpaired electron and 87% of the atoms' spin on one Se and one Hg, its nearest Hg (at first 2.43 Å away) moves about 0.1 Å inwards. At a charge of 0, its nearest Hg (at first 2.43 Å away) moves about 0.35 Å inwards.", "Formation energy, not settled: 0.71 eV with the Fermi level in mid-gap (−0.03 eV at the valence-band top and 0.71 eV at the conduction-band bottom), under the conditions of growth that favour the defect most, with a chemical potential, counted from the element at 0 K, of −1.15 eV for Se, in equilibrium with elemental Hg and solid Cs₆HgSe₄ (structure by analogy). Under the conditions that favour it least, it costs 0.85 eV more. Where the energy is below zero, the defect would form until it had moved the Fermi level.", "At a charge of +1 the defect can capture an electron from the conduction-band bottom, which frees 2.11 eV. Its luminescence isn't settled, since its levels aren't, so these numbers are only for information. The atoms then move, by 9.4 amu^½ Å in mass-weighted distance, and give 0.50 eV to phonons, so the emission peaks at 1.61 eV. Of that relaxation, 0.16 eV is the correction for the cell's size, mostly for the ions' polarisation beyond it. The motion and its forces are only those within the cell. By the forces that set off that motion, the phonons' mean energy is 12 meV, and so the Huang–Rhys factor is 42. That makes the band 0.18 eV wide at half its height in the cold, and 0.38 eV at 300 K. The two states' parabolas cross 1.3 eV up, which is the classical barrier to capture without light. Any error in HSE06's gap passes into these energies.", "No run was made at a negative charge, since the search stops where PBEsol shows no level of the defect's own for more electrons, so such a state isn't ruled out.", "These further numbers aren't settled. A state at a charge of +2 isn't counted, since the whole cell rearranged. If it is counted, then by r²SCAN+rVV10's own states, at +2, +1 and 0, (+2/+1) lies 0.47 eV above the valence-band top."]}, "run_times": {"this_property": ["Our DFT code, r²SCAN single point, 2 runs (10 atoms): 19 s (45 k-points) and 20 s (96 k-points) on 4 vCPUs (AMD EPYC).", "Our DFT code, r²SCAN single point with band energies (10 atoms, 45 k-points, bands at 54 k-points): 10 s on 16 vCPUs (AMD EPYC).", "Our DFT code, r²SCAN single point with band energies, 2 runs (10 atoms, 45 k-points): 16 s (bands at 16 k-points) and 19 s (bands at 7 k-points) on 4 vCPUs (AMD EPYC).", "Our DFT code, HSE06 single point with band energies (10 atoms, 45 k-points, bands at 4 k-points): 2.2 min on 16 vCPUs (AMD EPYC).", "Our DFT code, r²SCAN single point with band energies (10 atoms, 54 k-points, bands at 4 k-points): 21 s on 4 vCPUs (Intel Xeon).", "Our DFT code, r²SCAN DFPT Γ-point phonons, permittivity and Born charges with their ground state (10 atoms, 40 k-points, further k-points of its own for the field's response): 30 s on 16 vCPUs (AMD EPYC).", "pydefect, finite-size charge corrections, 7 runs: 2 to 3 s each on 4 vCPUs, summing to 19 s.", "Its runs, timed or not, include those on the perfect crystal, and any on an element, but not those behind its hull of competing phases."]}}